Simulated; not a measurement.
{"formula": "ZrPd", "space_group": "Cmcm", "property": "relaxed structure and ground state", "method": {"name": "rVV10", "program": "VASP 6.6.1", "in_general": "The crystal is relaxed with density functional theory in VASP, a plane-wave PAW code, using rVV10, a nonlocal van der Waals functional, with spin. DFT starts from a learned potential's guess (PET-MAD or PET-OMat) where that lies near the starting structure, and from the starting structure too where the guess goes far. A few collinear magnetic orders are tried wherever a moment survives, and the relaxation keeps the starting symmetry unless such an order lowers it. All this is at 0 K, for perfectly ordered crystals, without zero-point energy, spin–orbit coupling or a Hubbard U. VASP gives the energies, forces and stresses, and our own optimiser moves the atoms and the cell, with the stress corrected for the finite cutoff."}, "structure": {"cell": {"a": 3.38, "b": 10.477, "c": 4.433}, "sites": [["Zr", "4c", 0, 0.1423, 0.25], ["Pd", "4c", 0, 0.4111, 0.25]], "relaxed_in": "rVV10", "starting_structure": "a calculated one from the Materials Project", "before_relaxation": {"space_group": "Cmcm", "cell": {"a": 3.377, "b": 10.417, "c": 4.333}, "sites": [["Zr", "4c", 0, 0.1408, 0.25], ["Pd", "4c", 0, 0.4108, 0.25]]}}, "values": {"volume_Å3_per_atom": 19.63, "density_g_per_cm3": 8.36, "formation_energy_eV_per_atom": -0.627, "band_gap_eV": 0.0, "magnetic_order": "none"}, "notes_on_the_results": {"notes": ["Relaxed ZrPd: space group Cmcm, 4 atoms in the primitive cell, 19.63 Å³ per atom, 8.36 g/cm³", "Neighbours: Zr has 7 Pd (1 at 2.82, 4 at 2.84 and 2 at 2.95 Å) and 6 Zr (2 at 3.38 and 4 at 3.59 Å). Pd has 7 Zr (1 at 2.82, 4 at 2.84 and 2 at 2.95 Å) and 4 Pd (2 at 2.90 and 2 at 3.38 Å).", "Formation energy: −0.627 eV per atom, from hcp Zr (space group P6_3/mmc) and fcc Pd (space group Fm-3m, ferromagnetic in rVV10, unlike the real metal).", "Magnetism: no moments. No lower state came from starting with parallel or opposed spins.", "Band gap (rVV10): none, so it is a metal. The density of states at the Fermi level, averaged over about 0.1 eV, is 0.78 per eV per atom."]}, "run_times": {"this_calculation": ["VASP, rVV10 single point, 9 runs (light settings): from 31 s (4 atoms, 72 k-points, spin-polarised) to 2.9 min (8 atoms, 160 k-points, spin-polarised) on 16 vCPUs, summing to 12 min.", "The learned potential PET-OMat, finite-difference Hessian to precondition DFT's relaxation, 2 runs (4 atoms): 8 s each on 4 vCPUs (Intel Xeon).", "VASP, rVV10 relaxation, 2 runs (4 atoms): 5.3 min (240 k-points, 11 steps) and 10 min (1,440 k-points, 5 steps) on 16 vCPUs (AMD EPYC).", "VASP, rVV10 single point with band energies (4 atoms, 576 k-points, bands at 256 k-points): 1.9 min on 16 vCPUs (AMD EPYC).", "Together these used 7.8 vCPU-hours."]}}